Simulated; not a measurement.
{"material": "amorphous Si₅₆Ca₄₄ oxynitride with 37% N", "family": "silicate glasses and oxynitrides", "design": {"base": "Si", "second": "Ca", "second_percent": 44, "third": null, "third_percent": 0, "fourth": null, "fourth_percent": 0, "nitrogen": 37}, "nominal_atomic_percent": {"Ca": 18.99, "N": 21.03, "O": 35.8, "Si": 24.17}, "method": "The learned potential PET-MAD-S 1.6 cooled 6 melts of about 96 atoms (starting temperature 3500 to 4000 K) at 78 to 89 K/ps, with its pressure corrected to DFT's, to 45% of their starting temperature, and then to 300 K in a few ps. r²SCAN+rVV10 then relaxed each glass's atoms and volume at 0 K. Springs kept the hot anions from pairing. So fast a quench leaves more disorder than a real glass has, and the composition may really crystallise or unmix. VASP then calculated the cells in r²SCAN+rVV10 at one k-point, without spin. A cell counts as relaxed if no force is over 0.15 eV/Å. A learned potential proposes how the ions follow a strain or a field, and directions in which it slides are pinned. That can leave one cell's modulus a fifth too high. The moduli are Voigt's averages, an upper bound. Neighbours are counted within 1.32 times the cation's usual distance to its three nearest anions, and their means are over the cations. The mean bond length averages each kind of bond's median. The formation energy is from the elements' crystals and molecules, whose runs had their own cutoff and k-meshes, with no correction. The electrons' responses are plain r²SCAN's. The spectrum is of independent electrons on a finer mesh, with the empty bands raised by HSE06's shift. Tauc's line is fitted where α is 30,000 to 200,000 per cm, and no gap is given where it ends well below the cells' lowest transitions. The index is at 633 nm, from ε∞ in a finite field, with that spectrum's dispersion.", "check_against_measurements": {"summary": "Against measurements on dense films and bulk glasses of oxides and oxynitrides, this method's mean error, and its root-mean-square error in a change, were: density 1% low and 5% (45 cases); Young's modulus 18% low and 21% (29 cases); index 1% high and 3% (34 cases); dielectric constant κ 3% low and 37% (76 cases); Tauc gap 13% low and 23% (31 cases, and 1 with no value). Over amorphous materials of all sorts, they were 1% high and 2% for 50 bond lengths, and 1% high and 13% for 53 coordination numbers. No formation energy or thermal conductivity was compared.", "properties": {"density": {"bar": "met", "least_change_taken_as_resolved": "12%"}, "Young's modulus": {"bar": "missed, with an error in a change of 21% (23% among films), against a bar of 11% and 64% for predicting no change", "least_change_taken_as_resolved": "26%"}, "refractive index": {"bar": "missed, with an error in a change of 4.1% among films, against a bar of 3.5% and 19% for predicting no change", "least_change_taken_as_resolved": "7%"}, "dielectric constant κ": {"bar": "missed, with an error in a change of 37% (45% among films), against a bar of 15% and 90% for predicting no change", "least_change_taken_as_resolved": "57%"}, "Tauc gap": {"bar": "missed, with an error in a change of 23%, against a bar of 9% and 39% for predicting no change", "least_change_taken_as_resolved": "26%"}, "mean bond length": {"bar": "missed, with an error in a change of 2.7% among films, against a bar of 2% and 22% for predicting no change", "least_change_taken_as_resolved": "4%"}, "mean coordination number": {"bar": "missed, with an error in a change of 13% (15% among films), against a bar of 10% and 69% for predicting no change", "least_change_taken_as_resolved": "17%"}}}, "density_g_per_cm3": {"mean": 2.914, "standard_error": 0.024, "cells": 6}, "youngs_modulus_gpa": {"mean": 96.944, "standard_error": 2.473, "cells": 6}, "refractive_index": {"mean": 1.806, "standard_error": 0.009, "cells": 4}, "static_dielectric_constant": {"mean": 10.642, "standard_error": 0.193, "cells": 4}, "tauc_gap_ev": {"mean": 4.998, "standard_error": 0.05, "cells": 4}, "mean_coordination": {"mean": 4.964, "standard_error": 0.035, "cells": 6}, "mean_bond_length_angstrom": {"mean": 2.097, "standard_error": 0.005, "cells": 6}, "formation_energy_ev_per_atom": {"mean": -2.462, "standard_error": 0.004, "cells": 6}, "reuss_lower_bound_on_youngs_modulus_gpa": 83.875, "neighbours": {"Ca": {"N": {"number": 1.9, "median_distance_angstrom": 2.54}, "O": {"number": 4.291, "median_distance_angstrom": 2.393}}, "N": {"Ca": {"number": 1.713, "median_distance_angstrom": 2.54}, "Si": {"number": 2.27, "median_distance_angstrom": 1.713}}, "O": {"Ca": {"number": 2.28, "median_distance_angstrom": 2.393}, "Si": {"number": 1.367, "median_distance_angstrom": 1.653}}, "Si": {"N": {"number": 1.979, "median_distance_angstrom": 1.713}, "O": {"number": 2.021, "median_distance_angstrom": 1.653}}}, "spectrum": {"note": "Near and below the gap it includes the defect states that so fast a quench leaves.", "photon_energy_ev": [4.0, 4.5, 5.0, 5.5, 6.0, 6.5, 7.0, 7.5, 8.0], "epsilon_2": [0.002, 0.01, 0.083, 0.164, 0.432, 0.871, 1.346, 1.915, 2.487]}, "notes_on_the_results": {"remarks": ["HSE06's highest filled and lowest empty levels at Γ, which may be a defect's, lie 4.04, 4.30, 3.89, 4.33 eV apart in the cells. It puts the six levels on each side of the gap 1.01 eV further apart, on average, than r²SCAN does.", "Tauc's line is fitted to the cells' mean r²SCAN spectrum of independent electrons, raised by that much, where α is 30,000 to 200,000 cm⁻¹. α first reaches 10,000 cm⁻¹ at 4.95 eV and 100,000 cm⁻¹ at 6.30 eV.", "The cells' own indices are 1.808, 1.780, 1.811, 1.824, and those cells' mean density is 2.930 g/cm³."]}, "run_times": ["melt and quench on the learned potential PET-MAD-S 1.6 (with VASP's single points, to correct its pressure), 6 runs (95 to 104 atoms): 7,052 to 11,374 s each on 4 vCPUs (AMD EPYC).", "r²SCAN+rVV10 relaxation in VASP, 6 runs (95 to 104 atoms): 307 to 2,074 s each on 16 vCPUs (AMD EPYC, Intel Xeon).", "r²SCAN response to a field in VASP, 4 runs (95 to 104 atoms): 1,967 to 3,442 s each on 16 vCPUs (AMD EPYC).", "r²SCAN+rVV10 force constants in VASP, 4 runs (95 to 104 atoms): 496 to 1,093 s each on 16 vCPUs (AMD EPYC).", "r²SCAN+rVV10 elastic constants in VASP, 6 runs (95 to 104 atoms): 842 to 1,294 s each on 16 vCPUs (AMD EPYC, Intel Xeon).", "HSE06 levels in VASP, 4 runs (95 to 104 atoms): 167 to 222 s each on 16 vCPUs (AMD EPYC, Intel Xeon).", "r²SCAN optical spectrum in VASP, 4 runs (95 to 104 atoms): 691 to 1,163 s each on 16 vCPUs (AMD EPYC, Intel Xeon)."]}